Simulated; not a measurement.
{"material": "amorphous SiO₂/largely crystalline HfO₂ with an oxide layer of 75% Y and 25% La", "family": "dipole layers between amorphous silica and largely crystalline hafnia", "design": {"dopant": "Y", "codopant": "La", "share": 25}, "added_cations_1e14_per_cm2": {"La": 1.81, "Y": 5.44}, "method": "Learned potentials made this structure. NEP89 quenched the two films, and PET-MAD relaxed them, and then, with every mass set to 25 u, melted the middle of the stack at 5000 K, held it at 3200 K for 4.5 ps, cooled it to 1400 K in 9 ps and then to 100 K, and relaxed it. r²SCAN at 500 eV (PAW, Γ point, dipole correction) then relaxed it for up to 12 steps, towards 0.12 eV/Å. Atoms tagged 0 stayed where the potentials put them, and those tagged 2 moved as one body. The undoped stacks' and crystalline oxides' values were calculated beforehand in the DFT code, with the same PAW files. A threshold shift is the vacuum step of a blank, which is the same stack with a layer of HfO₂, less this stack's.", "check_against_measurements": "This method missed its check: for six elements, differences between mean shifts were 0.32 V off, where 0.25 was allowed and predicting no change gives 0.44. That supports a large change's direction, and not its size. The other quantities are unchecked. Measured with Y alone, in other stacks: −0.14 V for 0.1 nm of its oxide, and −0.22 V for 0.7 nm (Zheng et al., IEEE Transactions on Electron Devices, 2022).", "limits": "There is no silicon channel, gate metal or fixed charge, and the layer was put at the interface by hand. The potentials have no explicit long-range electrostatics. PET-MAD's energies favour large dipoles more than r²SCAN's do, so it probably exaggerates differences between layers. The slab's free faces can set its gap. The melt's height is fixed by an assumed volume for each oxide, which the added thickness mostly repeats.", "note": "This is one small glass. Its step scatters from glass to glass by 0.6 to 1.2 V, depending on the layer, so only the mean of many is a prediction. A state's shares are as the DFT code divides it among the atoms, and another division would give other shares.", "zero_of_the_shifts": "The blank only adds HfO₂ to HfO₂, which should shift nothing, yet its vacuum step lies 0.26 ± 0.05 V from that of the stack with no layer, for an unknown cause. So the zero of these shifts is unsure by about that much, and those from the blank were mostly more negative than the measured ones.", "threshold_shift_of_all_cells_V": {"mean": -0.357, "standard_error": 0.072, "cells": 128, "mean_from_the_stack_with_no_layer": -0.092}, "r2SCAN": {"vacuum_step_hafnia_less_silica_eV": -1.248, "slab_gap_eV": 4.224, "highest_filled_state_shares": {"O": 0.96, "Si": 0.0, "Hf": 0.03, "Y": 0.01, "La": 0.0}, "lowest_empty_state_shares": {"O": 0.42, "Si": 0.01, "Hf": 0.19, "Y": 0.1, "La": 0.28}, "threshold_shift_V": -0.302, "largest_force_left_eV_per_angstrom": 0.076, "dopants": {"La": {"effective_coordination_number": 3.81, "oxygen_bond_angstrom": 2.36, "share_of_its_oxygens_on_Si": 0.67, "share_of_its_oxygens_on_Hf": 0.44}, "Y": {"effective_coordination_number": 5.28, "oxygen_bond_angstrom": 2.259, "share_of_its_oxygens_on_Si": 0.39, "share_of_its_oxygens_on_Hf": 0.71}}, "Si_O_Si_bridges": 41, "oxygens_on_one_Si": 14, "O_O_bonds": 0}, "structure_from_the_learned_potentials": {"cell_angstrom": [10.5, 10.5, 30.0], "elements": "O O Si O O O O O O O Si O O O Si Si O O Si Si O O Si Si O O Si O Si Si O Si Si Si Si Si O Si Si O Si O Si O O O O O Si O O O O O O Si O O O O O O O Si O O Si O O O O O Hf O O Hf O O O O O Hf Hf Hf O Hf O O O O Hf O O O Hf O O Hf Hf O O O O O O O Hf O O O Hf Hf Hf O O O O O O O O Hf O O O Hf Hf Hf O Hf O Hf O O Hf O O O O Hf Hf Hf O O O Y O Y La Y O O O O Y La Y Y O O O O O O", "tags": "01011101001011010000100101111100011100000000010100001111011111011111100021121221221111222221221111221121121221112112212122112112122221121122122111111111111111111111", "positions_angstrom": [[8.918, 8.432, 8.678], [1.68, 8.304, 11.952], [9.775, 1.052, 7.444], [7.548, 10.489, 10.853], [8.508, 8.844, 12.598], [5.243, 1.164, 11.472], [4.837, 8.443, 8.276], [7.518, 0.903, 13.289], [6.283, 1.078, 8.892], [0.777, 1.049, 6.857], [5.554, 7.269, 14.302], [5.702, 6.305, 5.848], [0.978, 10.308, 10.843], [4.896, 6.569, 10.31], [7.134, 6.383, 6.72], [1.566, 7.001, 12.97], [3.78, 4.45, 5.593], [2.109, 9.531, 5.732], [1.842, 8.138, 6.574], [5.511, 2.351, 8.246], [6.875, 7.872, 15.006], [2.535, 3.349, 7.546], [4.111, 5.93, 6.244], [7.922, 4.082, 10.678], [6.579, 3.515, 8.024], [10.467, 6.763, 12.918], [0.448, 1.246, 10.286], [0.83, 4.378, 16.009], [2.368, 9.645, 11.412], [7.426, 10.016, 12.412], [4.159, 5.885, 7.867], [8.142, 3.76, 7.746], [2.794, 3.078, 9.116], [10.161, 3.278, 12.406], [1.599, 5.124, 11.026], [9.869, 3.982, 15.478], [8.94, 2.442, 7.145], [2.239, 0.499, 6.43], [9.228, 8.556, 7.088], [8.087, 7.658, 6.318], [5.133, 6.892, 8.711], [8.111, 5.044, 6.72], [3.501, 2.99, 6.282], [4.367, 2.756, 9.315], [4.866, 2.257, 6.772], [10.161, 1.886, 11.559], [2.849, 6.98, 5.925], [5.019, 4.334, 12.178], [3.508, 9.333, 8.606], [3.264, 0.193, 7.712], [6.653, 6.576, 8.262], [2.259, 8.384, 8.142], [5.891, 6.657, 12.856], [0.493, 6.027, 10.306], [9.845, 3.13, 14.022], [4.55, 9.939, 13.471], [0.204, 7.961, 6.63], [2.553, 4.43, 9.941], [7.134, 2.676, 10.892], [4.343, 8.42, 14.136], [5.918, 9.493, 12.715], [1.049, 3.95, 12.046], [8.663, 4.085, 9.256], [6.503, 1.186, 10.503], [3.411, 9.575, 10.183], [7.039, 5.406, 10.864], [5.576, 5.695, 11.55], [1.772, 1.992, 9.748], [2.478, 5.962, 12.119], [9.102, 10.183, 6.835], [2.8, 1.732, 5.5], [9.939, 0.973, 9.064], [10.414, 8.026, 24.074], [6.276, 7.91, 19.236], [1.703, 5.286, 20.898], [6.914, 2.779, 24.076], [5.235, 2.628, 20.031], [1.667, 4.072, 24.448], [3.414, 1.303, 22.687], [8.587, 5.253, 20.801], [10.412, 9.278, 22.49], [3.414, 2.777, 24.074], [8.344, 1.52, 15.029], [6.97, 9.442, 20.394], [7.882, 0.265, 16.424], [7.73, 6.564, 19.37], [8.664, 1.633, 24.5], [3.414, 6.554, 22.688], [6.915, 6.553, 22.688], [8.663, 9.322, 24.448], [8.664, 5.441, 22.976], [8.748, 2.848, 19.904], [10.415, 6.556, 22.684], [1.663, 1.631, 24.498], [10.307, 9.258, 20.223], [5.198, 5.061, 20.906], [4.647, 0.662, 14.527], [10.491, 3.944, 20.326], [3.414, 8.028, 24.075], [5.164, 1.631, 24.5], [5.197, 10.339, 20.918], [3.396, 7.902, 19.774], [10.414, 1.305, 22.688], [0.319, 4.911, 18.644], [9.161, 2.853, 16.465], [5.165, 6.881, 24.5], [3.234, 7.777, 15.937], [6.913, 9.277, 22.492], [10.413, 4.028, 22.494], [4.645, 9.129, 16.702], [3.566, 0.558, 16.613], [0.379, 10.143, 16.33], [6.916, 8.026, 24.075], [8.356, 7.112, 17.644], [10.14, 8.3, 15.851], [5.16, 4.072, 24.449], [8.661, 4.073, 24.45], [10.062, 0.522, 14.835], [6.914, 1.304, 22.688], [6.842, 4.759, 18.669], [8.666, 6.881, 24.5], [5.164, 0.191, 22.975], [0.542, 7.647, 19.269], [1.672, 2.867, 19.876], [3.414, 4.028, 22.49], [3.63, 3.732, 20.409], [6.838, 3.744, 20.402], [1.663, 0.192, 22.973], [8.598, 8.081, 20.43], [5.164, 5.442, 22.976], [5.163, 9.322, 24.448], [8.663, 0.192, 22.975], [6.914, 4.026, 22.492], [2.253, 9.551, 15.873], [3.412, 9.786, 20.199], [1.662, 9.322, 24.446], [3.999, 2.625, 16.716], [8.712, 0.094, 20.756], [3.414, 9.276, 22.491], [10.414, 2.777, 24.076], [2.189, 6.48, 19.301], [1.663, 5.442, 22.976], [1.663, 6.881, 24.5], [3.36, 4.75, 18.71], [2.048, 7.133, 14.472], [8.607, 1.2, 18.449], [2.179, 6.771, 17.274], [1.942, 3.302, 17.559], [9.852, 7.927, 10.605], [10.424, 6.458, 17.058], [9.096, 5.411, 15.403], [1.55, 10.264, 20.804], [10.177, 10.211, 18.343], [3.188, 10.266, 12.636], [6.761, 8.901, 17.114], [5.63, 4.2, 16.634], [8.948, 7.424, 14.284], [5.609, 2.482, 13.113], [4.818, 6.322, 15.438], [3.526, 0.302, 18.546], [6.92, 10.474, 18.727], [8.942, 4.195, 11.914], [1.634, 1.289, 16.786], [6.707, 2.969, 15.009]]}, "structure_after_r2SCAN": {"cell_angstrom": [10.5, 10.5, 30.0], "elements": "O O Si O O O O O O O Si O O O Si Si O O Si Si O O Si Si O O Si O Si Si O Si Si Si Si Si O Si Si O Si O Si O O O O O Si O O O O O O Si O O O O O O O Si O O Si O O O O O Hf O O Hf O O O O O Hf Hf Hf O Hf O O O O Hf O O O Hf O O Hf Hf O O O O O O O Hf O O O Hf Hf Hf O O O O O O O O Hf O O O Hf Hf Hf O Hf O Hf O O Hf O O O O Hf Hf Hf O O O Y O Y La Y O O O O Y La Y Y O O O O O O", "tags": "01011101001011010000100101111100011100000000010100001111011111011111100021121221221111222221221111221121121221112112212122112112122221121122122111111111111111111111", "positions_angstrom": [[8.918, 8.432, 8.678], [1.75, 8.332, 11.96], [9.775, 1.052, 7.444], [7.608, 10.536, 10.834], [8.617, 8.91, 12.587], [5.282, 1.168, 11.494], [4.837, 8.443, 8.276], [7.61, 0.941, 13.272], [6.283, 1.078, 8.892], [0.777, 1.049, 6.857], [5.661, 7.345, 14.248], [5.702, 6.305, 5.848], [0.999, 10.336, 10.864], [4.895, 6.599, 10.31], [7.134, 6.383, 6.72], [1.635, 7.023, 12.962], [3.78, 4.45, 5.593], [2.109, 9.531, 5.732], [1.842, 8.138, 6.574], [5.511, 2.351, 8.246], [6.981, 7.961, 14.942], [2.535, 3.349, 7.546], [4.111, 5.93, 6.244], [7.923, 4.096, 10.674], [6.579, 3.515, 8.024], [10.538, 6.782, 12.904], [0.45, 1.259, 10.284], [0.955, 4.428, 15.946], [2.4, 9.684, 11.42], [7.52, 10.066, 12.392], [4.159, 5.885, 7.867], [8.142, 3.76, 7.746], [2.794, 3.078, 9.116], [10.19, 3.325, 12.374], [1.645, 5.157, 11.003], [9.979, 4.05, 15.444], [8.94, 2.442, 7.145], [2.239, 0.499, 6.43], [9.228, 8.556, 7.088], [8.087, 7.658, 6.318], [5.133, 6.892, 8.711], [8.111, 5.044, 6.72], [3.501, 2.99, 6.282], [4.367, 2.756, 9.315], [4.866, 2.257, 6.772], [10.169, 1.924, 11.542], [2.849, 6.98, 5.925], [5.012, 4.379, 12.17], [3.508, 9.333, 8.606], [3.264, 0.193, 7.712], [6.653, 6.576, 8.262], [2.259, 8.384, 8.142], [5.973, 6.692, 12.817], [0.549, 6.067, 10.279], [9.916, 3.196, 13.993], [4.641, 9.997, 13.401], [0.204, 7.961, 6.63], [2.584, 4.444, 9.922], [7.132, 2.697, 10.895], [4.431, 8.474, 14.07], [6.018, 9.515, 12.679], [1.077, 3.984, 12.007], [8.663, 4.085, 9.256], [6.524, 1.198, 10.499], [3.416, 9.592, 10.176], [7.03, 5.408, 10.83], [5.588, 5.726, 11.536], [1.769, 2.003, 9.743], [2.53, 5.979, 12.102], [9.102, 10.183, 6.835], [2.8, 1.732, 5.5], [9.939, 0.973, 9.064], [10.584, 8.092, 24.006], [6.465, 7.965, 19.162], [1.88, 5.362, 20.829], [7.083, 2.844, 24.008], [5.416, 2.732, 19.928], [1.836, 4.138, 24.38], [3.584, 1.369, 22.618], [8.762, 5.334, 20.736], [10.582, 9.344, 22.422], [3.584, 2.843, 24.006], [8.44, 1.603, 14.989], [7.14, 9.501, 20.329], [7.988, 0.346, 16.375], [7.94, 6.652, 19.271], [8.834, 1.698, 24.432], [3.584, 6.62, 22.62], [7.085, 6.619, 22.62], [8.832, 9.387, 24.38], [8.834, 5.507, 22.907], [8.911, 2.936, 19.834], [10.585, 6.622, 22.616], [1.833, 1.696, 24.43], [10.483, 9.349, 20.148], [5.363, 5.138, 20.837], [4.744, 0.711, 14.466], [10.653, 4.029, 20.258], [3.584, 8.093, 24.007], [5.333, 1.697, 24.432], [5.363, 10.4, 20.85], [3.604, 7.952, 19.727], [10.583, 1.37, 22.619], [0.475, 5.007, 18.584], [9.266, 2.934, 16.436], [5.334, 6.947, 24.432], [3.358, 7.862, 15.883], [7.083, 9.342, 22.423], [10.583, 4.094, 22.426], [4.786, 9.201, 16.625], [3.694, 0.623, 16.558], [0.516, 10.238, 16.258], [7.085, 8.092, 24.007], [8.544, 7.218, 17.549], [10.305, 8.389, 15.788], [5.33, 4.138, 24.38], [8.83, 4.139, 24.382], [10.173, 0.622, 14.789], [7.084, 1.37, 22.62], [7.016, 4.86, 18.595], [8.836, 6.946, 24.432], [5.334, 0.257, 22.907], [0.74, 7.746, 19.208], [1.831, 2.948, 19.801], [3.583, 4.093, 22.422], [3.805, 3.813, 20.337], [7.012, 3.845, 20.332], [1.832, 0.257, 22.905], [8.785, 8.159, 20.351], [5.333, 5.507, 22.908], [5.333, 9.387, 24.38], [8.832, 0.258, 22.907], [7.083, 4.092, 22.424], [2.388, 9.628, 15.8], [3.579, 9.835, 20.149], [1.832, 9.388, 24.378], [4.128, 2.677, 16.657], [8.873, 0.172, 20.68], [3.584, 9.342, 22.423], [10.584, 2.843, 24.008], [2.369, 6.565, 19.244], [1.833, 5.508, 22.908], [1.832, 6.947, 24.432], [3.534, 4.821, 18.635], [2.143, 7.155, 14.458], [8.746, 1.273, 18.407], [2.35, 6.838, 17.226], [2.087, 3.379, 17.501], [9.907, 7.958, 10.594], [10.619, 6.533, 16.969], [9.23, 5.488, 15.366], [1.721, 10.335, 20.746], [10.319, 10.292, 18.272], [3.242, 10.314, 12.621], [6.895, 8.982, 17.06], [5.74, 4.283, 16.615], [9.059, 7.504, 14.281], [5.65, 2.546, 13.104], [4.947, 6.402, 15.4], [3.67, 0.337, 18.489], [7.06, 10.54, 18.674], [8.953, 4.228, 11.9], [1.769, 1.368, 16.734], [6.794, 3.035, 14.961]]}, "run_times": ["melt and quench of 2 cells with the learned potential PET-MAD, 64 runs (164 atoms): 2,254 to 5,238 s each on 4 vCPUs (AMD EPYC, Intel Xeon).", "r²SCAN relaxation, 128 runs (164 atoms): 128 to 759 s each on 16 vCPUs (AMD EPYC, Intel Xeon).", "HSE06 single point, 4 runs (164 atoms): 476 to 512 s each on 16 vCPUs (AMD EPYC)."]}